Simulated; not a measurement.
{"material": "amorphous Hf₀.₇In₀.₃O₁.₈₅ on GaN", "family": "amorphous insulators on GaN and silicon carbide", "design": {"channel": "GaN", "host": "Hf", "guest": "In", "share": 0.3, "nitrogen": 0}, "what": "one periodic stack of amorphous Hf₀.₇In₀.₃O₁.₈₅ and GaN(0001), with two interfaces", "formula": "Ga120Hf28In12H18N120O83", "method": "Quenched from the melt with the learned potential PET-MAD, and partly relaxed in r²SCAN with the channel's inner planes held. The barriers use this stack's line-up, HSE06 edges for the channel, and dielectric-dependent PBE0 edges for the vibrating glass. The channel is two mirrored halves, whose backs are capped with hydrogen and face each other across a gap.", "check_against_measurements": {"summary": "Barriers for holes were compared with 18 photoemission values from three groups, mostly of simple oxides on GaN. A change of insulator within one group's values was 0.63 eV off, against 1.03 eV for predicting no change, but among the metal oxides alone it was hardly better than predicting no change. Barriers for electrons failed the same check (1.6 eV off, no better than no change), and oxynitrides, the interface's own dipole and the other properties are unchecked.", "properties": {"barrier for holes": {"bar": "missed, with an error in a change of 0.63 eV, where 0.5 was allowed and predicting no change gives 1.03", "least_change_taken_as_resolved": "0.65 eV"}}, "failed": {"barrier for electrons": "an error in a change of 1.63 eV, against a bar of 0.50 and 1.60 for predicting no change"}}, "known_limit": "Against 12 measured cases on GaN and SiC, ten of this method's conduction edges were within about 0.8 eV, as often high as low. MgO's was about 3 eV too low, and that of an oxide of Al and Ti 1.5 eV too high. So a change in the barrier for electrons between insulators was no better than predicting none.", "caveats": ["By our own rule, a cell is partly crystallised if its cations' strongest Bragg peak is over half a perfect crystal's. Glassy ones have 0.15 to 0.4 of it, and some lie between.", "The hybrid's gaps of these glasses can miss those of real films by about 2 eV either way. Silica's is 9.9 eV against a measured 8.9 (Afanas'ev and Stesmans, 2000), and MgO's barriers on GaN are 2.3 eV for holes and 0.1 for electrons, against a measured 1.2 and 2.8 (Supardan and colleagues, 2019)."], "against_photoemission": "This very pair wasn't compared. In the check's HfO₂ on GaN, the barrier for holes is 0.31 eV above the median of 2 series of measurements (whose values span 1.3 eV). This design may miss by another amount.", "quench_ps": 13.8, "partly_crystallised": false, "strongest_bragg_peak_of_the_cations": 0.362, "barriers_ev": {"electrons": 0.475, "holes": 1.249}, "r2scan_gap_at_one_k_point_ev": 2.211, "largest_force_left_ev_angstrom": 0.058, "structure_from_learned_potential": {"lattice_angstrom": [[9.567, 5.524, 0.0], [-9.567, 5.524, 0.0], [0.0, 0.0, 45.662]], "sites_fractional": [["Ga", 0.9935, 0.4957, 0.6165], ["Ga", 0.1647, 0.8349, 0.617], ["Ga", 0.9892, 0.99, 0.6141], ["Ga", 0.1681, 0.3344, 0.6128], ["Ga", 0.3289, 0.6635, 0.614], ["Ga", 0.3311, 0.169, 0.6158], ["Ga", 0.4965, 0.4992, 0.6137], ["Ga", 0.663, 0.8317, 0.6129], ["Ga", 0.4994, 0.0041, 0.6141], ["Ga", 0.6634, 0.3315, 0.6122], ["Ga", 0.8327, 0.6626, 0.6111], ["Ga", 0.8275, 0.1663, 0.6142], ["N", 0.1615, 0.6653, 0.6024], ["N", 0.3313, 0.0018, 0.6015], ["N", 0.1598, 0.1612, 0.6014], ["N", 0.3324, 0.5011, 0.5991], ["N", 0.4957, 0.8333, 0.6006], ["N", 0.4958, 0.3325, 0.5998], ["N", 0.6641, 0.6654, 0.5998], ["N", 0.8287, 0.0, 0.6004], ["N", 0.6642, 0.1658, 0.5991], ["N", 0.8317, 0.4952, 0.5991], ["N", 0.0001, 0.8309, 0.5994], ["N", 0.9978, 0.332, 0.6008], ["Ga", 0.1652, 0.6664, 0.5586], ["Ga", 0.3328, 0.0002, 0.5583], ["Ga", 0.1662, 0.1657, 0.5581], ["Ga", 0.3335, 0.5005, 0.557], ["Ga", 0.4992, 0.8335, 0.5577], ["Ga", 0.499, 0.3329, 0.5574], ["Ga", 0.6659, 0.6663, 0.5571], ["Ga", 0.8334, 0.0005, 0.5575], ["Ga", 0.6666, 0.1663, 0.557], ["Ga", 0.8336, 0.4989, 0.557], ["Ga", 0.0012, 0.8334, 0.5572], ["Ga", 0.9995, 0.3336, 0.558], ["N", 0.0, 0.5, 0.5436], ["N", 0.1667, 0.8333, 0.5436], ["N", 0.0, 0.0, 0.5436], ["N", 0.1667, 0.3333, 0.5436], ["N", 0.3333, 0.6667, 0.5436], ["N", 0.3333, 0.1667, 0.5436], ["N", 0.5, 0.5, 0.5436], ["N", 0.6667, 0.8333, 0.5436], ["N", 0.5, 0.0, 0.5436], ["N", 0.6667, 0.3333, 0.5436], ["N", 0.8333, 0.6667, 0.5436], ["N", 0.8333, 0.1667, 0.5436], ["Ga", 0.0, 0.5, 0.5007], ["Ga", 0.1667, 0.8333, 0.5007], ["Ga", 0.0, 0.0, 0.5007], ["Ga", 0.1667, 0.3333, 0.5007], ["Ga", 0.3333, 0.6667, 0.5007], ["Ga", 0.3333, 0.1667, 0.5007], ["Ga", 0.5, 0.5, 0.5007], ["Ga", 0.6667, 0.8333, 0.5007], ["Ga", 0.5, 0.0, 0.5007], ["Ga", 0.6667, 0.3333, 0.5007], ["Ga", 0.8333, 0.6667, 0.5007], ["Ga", 0.8333, 0.1667, 0.5007], ["N", 0.1667, 0.6667, 0.4867], ["N", 0.3333, 1.0, 0.4867], ["N", 0.1667, 0.1667, 0.4867], ["N", 0.3333, 0.5, 0.4867], ["N", 0.5, 0.8333, 0.4867], ["N", 0.5, 0.3333, 0.4867], ["N", 0.6667, 0.6667, 0.4867], ["N", 0.8333, 1.0, 0.4867], ["N", 0.6667, 0.1667, 0.4867], ["N", 0.8333, 0.5, 0.4867], ["N", 0.0, 0.8333, 0.4867], ["N", 1.0, 0.3333, 0.4867], ["Ga", 0.1667, 0.6667, 0.4438], ["Ga", 0.3333, 1.0, 0.4438], ["Ga", 0.1667, 0.1667, 0.4438], ["Ga", 0.3333, 0.5, 0.4438], ["Ga", 0.5, 0.8333, 0.4438], ["Ga", 0.5, 0.3333, 0.4438], ["Ga", 0.6667, 0.6667, 0.4438], ["Ga", 0.8333, 1.0, 0.4438], ["Ga", 0.6667, 0.1667, 0.4438], ["Ga", 0.8333, 0.5, 0.4438], ["Ga", 0.0, 0.8333, 0.4438], ["Ga", 1.0, 0.3333, 0.4438], ["N", 0.0, 0.5, 0.4298], ["N", 0.1667, 0.8333, 0.4298], ["N", 0.0, 0.0, 0.4298], ["N", 0.1667, 0.3333, 0.4298], ["N", 0.3333, 0.6667, 0.4298], ["N", 0.3333, 0.1667, 0.4298], ["N", 0.5, 0.5, 0.4298], ["N", 0.6667, 0.8333, 0.4298], ["N", 0.5, 0.0, 0.4298], ["N", 0.6667, 0.3333, 0.4298], ["N", 0.8333, 0.6667, 0.4298], ["N", 0.8333, 0.1667, 0.4298], ["Ga", 0.0, 0.5, 0.3869], ["Ga", 0.1667, 0.8333, 0.3869], ["Ga", 0.0, 0.0, 0.3869], ["Ga", 0.1667, 0.3333, 0.3869], ["Ga", 0.3333, 0.6667, 0.3869], ["Ga", 0.3333, 0.1667, 0.3869], ["Ga", 0.5, 0.5, 0.3869], ["Ga", 0.6667, 0.8333, 0.3869], ["Ga", 0.5, 0.0, 0.3869], ["Ga", 0.6667, 0.3333, 0.3869], ["Ga", 0.8333, 0.6667, 0.3869], ["Ga", 0.8333, 0.1667, 0.3869], ["N", 0.1667, 0.6667, 0.3729], ["N", 0.3333, 1.0, 0.3729], ["N", 0.1667, 0.1667, 0.3729], ["N", 0.3333, 0.5, 0.3729], ["N", 0.5, 0.8333, 0.3729], ["N", 0.5, 0.3333, 0.3729], ["N", 0.6667, 0.6667, 0.3729], ["N", 0.8333, 1.0, 0.3729], ["N", 0.6667, 0.1667, 0.3729], ["N", 0.8333, 0.5, 0.3729], ["N", 0.0, 0.8333, 0.3729], ["N", 1.0, 0.3333, 0.3729], ["H", 0.3333, 1.0, 0.3506], ["H", 0.1667, 0.1667, 0.3506], ["H", 0.3333, 0.5, 0.3506], ["H", 0.5, 0.8333, 0.3506], ["H", 0.6667, 0.6667, 0.3506], ["H", 0.6667, 0.1667, 0.3506], ["H", 0.8333, 0.5, 0.3506], ["H", 0.0, 0.8333, 0.3506], ["H", 1.0, 0.3333, 0.3506], ["Ga", 0.0044, 0.5031, 0.9988], ["Ga", 0.1713, 0.8358, 0.0006], ["Ga", 0.005, 0.0028, 0.9995], ["Ga", 0.1726, 0.3366, 0.9994], ["Ga", 0.3387, 0.6716, 0.9993], ["Ga", 0.3387, 0.1691, 0.9996], ["Ga", 0.5074, 0.5071, 0.9987], ["Ga", 0.6703, 0.8376, 0.9995], ["Ga", 0.504, 0.0042, 0.001], ["Ga", 0.6745, 0.3372, 0.9992], ["Ga", 0.8375, 0.6694, 0.0001], ["Ga", 0.8382, 0.1706, 0.9994], ["N", 0.1706, 0.6677, 0.0134], ["N", 0.3367, 0.0041, 0.0148], ["N", 0.1723, 0.1703, 0.0136], ["N", 0.3388, 0.5034, 0.0131], ["N", 0.5027, 0.8366, 0.0141], ["N", 0.5065, 0.3383, 0.0124], ["N", 0.6701, 0.6706, 0.014], ["N", 0.8383, 0.0038, 0.0131], ["N", 0.6739, 0.1722, 0.0142], ["N", 0.8387, 0.502, 0.0138], ["N", 0.0027, 0.8362, 0.014], ["N", 0.0065, 0.3369, 0.0135], ["Ga", 0.167, 0.6664, 0.0564], ["Ga", 0.3337, 0.0008, 0.057], ["Ga", 0.1676, 0.1673, 0.0565], ["Ga", 0.3343, 0.5006, 0.0562], ["Ga", 0.5002, 0.8335, 0.0567], ["Ga", 0.5011, 0.3341, 0.0561], ["Ga", 0.6671, 0.6673, 0.0566], ["Ga", 0.8341, 0.0006, 0.0563], ["Ga", 0.6679, 0.1678, 0.0567], ["Ga", 0.8341, 0.5, 0.0565], ["Ga", 0.0002, 0.8339, 0.0566], ["Ga", 0.0009, 0.334, 0.0563], ["N", 0.0, 0.5, 0.0709], ["N", 0.1667, 0.8333, 0.0709], ["N", 0.0, 0.0, 0.0709], ["N", 0.1667, 0.3333, 0.0709], ["N", 0.3333, 0.6667, 0.0709], ["N", 0.3333, 0.1667, 0.0709], ["N", 0.5, 0.5, 0.0709], ["N", 0.6667, 0.8333, 0.0709], ["N", 0.5, 0.0, 0.0709], ["N", 0.6667, 0.3333, 0.0709], ["N", 0.8333, 0.6667, 0.0709], ["N", 0.8333, 0.1667, 0.0709], ["Ga", 0.0, 0.5, 0.1138], ["Ga", 0.1667, 0.8333, 0.1138], ["Ga", 0.0, 0.0, 0.1138], ["Ga", 0.1667, 0.3333, 0.1138], ["Ga", 0.3333, 0.6667, 0.1138], ["Ga", 0.3333, 0.1667, 0.1138], ["Ga", 0.5, 0.5, 0.1138], ["Ga", 0.6667, 0.8333, 0.1138], ["Ga", 0.5, 0.0, 0.1138], ["Ga", 0.6667, 0.3333, 0.1138], ["Ga", 0.8333, 0.6667, 0.1138], ["Ga", 0.8333, 0.1667, 0.1138], ["N", 0.1667, 0.6667, 0.1278], ["N", 0.3333, 1.0, 0.1278], ["N", 0.1667, 0.1667, 0.1278], ["N", 0.3333, 0.5, 0.1278], ["N", 0.5, 0.8333, 0.1278], ["N", 0.5, 0.3333, 0.1278], ["N", 0.6667, 0.6667, 0.1278], ["N", 0.8333, 1.0, 0.1278], ["N", 0.6667, 0.1667, 0.1278], ["N", 0.8333, 0.5, 0.1278], ["N", 0.0, 0.8333, 0.1278], ["N", 1.0, 0.3333, 0.1278], ["Ga", 0.1667, 0.6667, 0.1706], ["Ga", 0.3333, 1.0, 0.1706], ["Ga", 0.1667, 0.1667, 0.1706], ["Ga", 0.3333, 0.5, 0.1706], ["Ga", 0.5, 0.8333, 0.1706], ["Ga", 0.5, 0.3333, 0.1706], ["Ga", 0.6667, 0.6667, 0.1706], ["Ga", 0.8333, 1.0, 0.1706], ["Ga", 0.6667, 0.1667, 0.1706], ["Ga", 0.8333, 0.5, 0.1706], ["Ga", 0.0, 0.8333, 0.1706], ["Ga", 1.0, 0.3333, 0.1706], ["N", 0.0, 0.5, 0.1847], ["N", 0.1667, 0.8333, 0.1847], ["N", 0.0, 0.0, 0.1847], ["N", 0.1667, 0.3333, 0.1847], ["N", 0.3333, 0.6667, 0.1847], ["N", 0.3333, 0.1667, 0.1847], ["N", 0.5, 0.5, 0.1847], ["N", 0.6667, 0.8333, 0.1847], ["N", 0.5, 0.0, 0.1847], ["N", 0.6667, 0.3333, 0.1847], ["N", 0.8333, 0.6667, 0.1847], ["N", 0.8333, 0.1667, 0.1847], ["Ga", 0.0, 0.5, 0.2275], ["Ga", 0.1667, 0.8333, 0.2275], ["Ga", 0.0, 0.0, 0.2275], ["Ga", 0.1667, 0.3333, 0.2275], ["Ga", 0.3333, 0.6667, 0.2275], ["Ga", 0.3333, 0.1667, 0.2275], ["Ga", 0.5, 0.5, 0.2275], ["Ga", 0.6667, 0.8333, 0.2275], ["Ga", 0.5, 0.0, 0.2275], ["Ga", 0.6667, 0.3333, 0.2275], ["Ga", 0.8333, 0.6667, 0.2275], ["Ga", 0.8333, 0.1667, 0.2275], ["N", 0.1667, 0.6667, 0.2415], ["N", 0.3333, 1.0, 0.2415], ["N", 0.1667, 0.1667, 0.2415], ["N", 0.3333, 0.5, 0.2415], ["N", 0.5, 0.8333, 0.2415], ["N", 0.5, 0.3333, 0.2415], ["N", 0.6667, 0.6667, 0.2415], ["N", 0.8333, 1.0, 0.2415], ["N", 0.6667, 0.1667, 0.2415], ["N", 0.8333, 0.5, 0.2415], ["N", 0.0, 0.8333, 0.2415], ["N", 1.0, 0.3333, 0.2415], ["H", 0.3333, 1.0, 0.2639], ["H", 0.1667, 0.1667, 0.2639], ["H", 0.3333, 0.5, 0.2639], ["H", 0.5, 0.8333, 0.2639], ["H", 0.6667, 0.6667, 0.2639], ["H", 0.6667, 0.1667, 0.2639], ["H", 0.8333, 0.5, 0.2639], ["H", 0.0, 0.8333, 0.2639], ["H", 1.0, 0.3333, 0.2639], ["O", 0.5295, 0.6727, 0.7605], ["Hf", 0.6556, 0.9999, 0.8808], ["O", 0.1713, 0.2971, 0.8593], ["In", 0.8516, 0.6051, 0.7942], ["O", 0.3436, 0.0161, 0.9112], ["O", 0.0476, 0.7474, 0.7661], ["O", 0.2283, 0.1335, 0.7587], ["O", 0.783, 0.678, 0.7557], ["O", 0.5085, 0.5117, 0.9564], ["O", 0.8608, 0.2498, 0.711], ["Hf", 0.5022, 0.8396, 0.6762], ["O", 0.5109, 0.0373, 0.9624], ["O", 0.1903, 0.6416, 0.8883], ["O", 0.7748, 0.1478, 0.8503], ["O", 0.1691, 0.1085, 0.8181], ["O", 0.9706, 0.4753, 0.6572], ["In", 0.1633, 0.7715, 0.6971], ["O", 0.4753, 0.4802, 0.6539], ["O", 0.1818, 0.3621, 0.6529], ["O", 0.674, 0.5663, 0.6963], ["O", 0.9969, 0.4229, 0.8495], ["Hf", 0.4847, 0.8386, 0.7444], ["In", 0.3188, 0.8581, 0.8827], ["O", 0.0174, 0.3489, 0.9098], ["Hf", 0.3465, 0.3485, 0.9308], ["O", 0.6197, 0.5505, 0.8048], ["In", 0.9144, 0.5525, 0.8635], ["Hf", 0.8505, 0.3017, 0.8167], ["Hf", 0.5122, 0.1593, 0.9332], ["Hf", 0.8477, 0.3344, 0.9308], ["O", 0.0331, 0.6869, 0.8252], ["O", 0.2171, 0.6065, 0.7582], ["Hf", 0.4061, 0.6047, 0.8014], ["O", 0.9389, 0.4515, 0.7805], ["Hf", 0.7342, 0.8145, 0.7803], ["O", 0.0197, 0.252, 0.7523], ["Hf", 0.2154, 0.4982, 0.8617], ["O", 0.7763, 0.4426, 0.8268], ["O", 0.4908, 0.6878, 0.7042], ["O", 0.029, 0.0213, 0.9586], ["O", 0.6721, 0.6786, 0.9107], ["O", 0.4888, 0.952, 0.8534], ["In", 0.1445, 0.0434, 0.6772], ["In", 0.9607, 0.1482, 0.8545], ["O", 0.2164, 0.9546, 0.8603], ["O", 0.1848, 0.3378, 0.9578], ["O", 0.8312, 0.8843, 0.714], ["O", 0.0008, 0.4916, 0.9579], ["Hf", 0.6698, 0.1754, 0.6852], ["O", 0.0221, 0.1398, 0.6957], ["O", 0.3356, 0.5057, 0.9081], ["O", 0.1771, 0.8656, 0.6568], ["O", 0.2938, 0.4049, 0.7878], ["O", 0.1779, 0.9603, 0.7165], ["Hf", 0.0451, 0.4467, 0.7434], ["Hf", 0.6956, 0.5267, 0.9311], ["O", 0.344, 0.1777, 0.9578], ["Hf", 0.856, 0.5327, 0.6849], ["O", 0.6058, 0.7799, 0.8127], ["O", 0.826, 0.6417, 0.6508], ["O", 0.8839, 0.8128, 0.807], ["Hf", 0.251, 0.158, 0.8619], ["Hf", 0.3454, 0.509, 0.6838], ["O", 0.2555, 0.9078, 0.8045], ["O", 0.6382, 0.192, 0.8038], ["O", 0.658, 0.8195, 0.654], ["Hf", 0.8603, 0.8493, 0.8911], ["O", 0.4329, 0.2608, 0.845], ["Hf", 0.3933, 0.1351, 0.7423], ["O", 0.3288, 0.1919, 0.6563], ["Hf", 0.1795, 0.7057, 0.7927], ["Hf", 0.7873, 0.7711, 0.6777], ["O", 0.8546, 0.1914, 0.9589], ["Hf", 0.8639, 0.0735, 0.73], ["In", 0.0043, 0.1679, 0.9339], ["O", 0.6521, 0.8314, 0.9599], ["O", 0.6902, 0.9531, 0.7588], ["In", 0.6371, 0.6612, 0.846], ["O", 0.9468, 0.7442, 0.6998], ["O", 0.9722, 0.2108, 0.8094], ["O", 0.7079, 0.3617, 0.7039], ["O", 0.8671, 0.0444, 0.9003], ["O", 0.4712, 0.1611, 0.7011], ["O", 0.4053, 0.7942, 0.7873], ["O", 0.2336, 0.5976, 0.822], ["Hf", 0.1369, 0.2129, 0.7837], ["O", 0.828, 0.4841, 0.9059], ["O", 0.6503, 0.3193, 0.6524], ["In", 0.1754, 0.5344, 0.932], ["O", 0.8259, 0.687, 0.8631], ["O", 0.012, 0.566, 0.7135], ["O", 0.5138, 0.3443, 0.9143], ["O", 0.2042, 0.1736, 0.9077], ["O", 0.9413, 0.9859, 0.7622], ["O", 0.53, 0.0135, 0.6544], ["In", 0.5587, 0.3368, 0.8092], ["Hf", 0.0786, 0.8981, 0.8266], ["O", 0.3622, 0.8261, 0.7083], ["O", 0.5283, 0.3267, 0.7609], ["O", 0.9558, 0.9402, 0.6535], ["O", 0.3456, 0.664, 0.9582], ["O", 0.1748, 0.8462, 0.9612], ["O", 0.6848, 0.3422, 0.9566], ["O", 0.4534, 0.0049, 0.7566], ["O", 0.4158, 0.561, 0.8456], ["O", 0.6746, 0.168, 0.909], ["O", 0.0186, 0.847, 0.9095], ["Hf", 0.9869, 0.8518, 0.74], ["O", 0.1628, 0.445, 0.7051], ["In", 0.4746, 0.9915, 0.8089], ["Hf", 0.1659, 0.9777, 0.9356], ["Hf", 0.0106, 0.3001, 0.6779], ["O", 0.4963, 0.843, 0.9057], ["O", 0.002, 0.9845, 0.8591], ["O", 0.3474, 0.6668, 0.6548], ["In", 0.573, 0.5218, 0.7408], ["Hf", 0.5182, 0.3487, 0.6804], ["O", 0.7012, 0.8553, 0.8667], ["Hf", 0.5182, 0.7105, 0.9321], ["O", 0.8226, 0.1835, 0.6549], ["O", 0.8166, 0.644, 0.961], ["O", 0.6403, 0.994, 0.7062], ["O", 0.4044, 0.3921, 0.7098]]}, "structure_after_r2scan": {"lattice_angstrom": [[9.567, 5.524, 0.0], [-9.567, 5.524, 0.0], [0.0, 0.0, 45.662]], "sites_fractional": [["Ga", 0.9942, 0.4954, 0.6172], ["Ga", 0.1659, 0.8343, 0.6166], ["Ga", 0.99, 0.9889, 0.614], ["Ga", 0.1686, 0.3341, 0.613], ["Ga", 0.3308, 0.6635, 0.6145], ["Ga", 0.3332, 0.1686, 0.6157], ["Ga", 0.4975, 0.498, 0.614], ["Ga", 0.6641, 0.8299, 0.6141], ["Ga", 0.5005, 0.0025, 0.6143], ["Ga", 0.6634, 0.3297, 0.6122], ["Ga", 0.8342, 0.662, 0.612], ["Ga", 0.8294, 0.1661, 0.614], ["N", 0.1628, 0.6643, 0.6026], ["N", 0.3331, 0.0014, 0.6014], ["N", 0.1611, 0.1608, 0.6016], ["N", 0.3335, 0.5006, 0.5995], ["N", 0.4978, 0.8323, 0.6009], ["N", 0.4968, 0.3322, 0.5998], ["N", 0.6657, 0.6646, 0.6003], ["N", 0.8287, 0.9983, 0.6006], ["N", 0.6652, 0.1647, 0.5992], ["N", 0.8322, 0.4946, 0.5996], ["N", 0.0005, 0.83, 0.5995], ["N", 0.9992, 0.3327, 0.6009], ["Ga", 0.1655, 0.6663, 0.5588], ["Ga", 0.3332, 0.0003, 0.5583], ["Ga", 0.1661, 0.1656, 0.5581], ["Ga", 0.3337, 0.5005, 0.5572], ["Ga", 0.4997, 0.8334, 0.5579], ["Ga", 0.4992, 0.333, 0.5574], ["Ga", 0.6663, 0.6663, 0.5575], ["Ga", 0.8328, 0.0, 0.5577], ["Ga", 0.6664, 0.1661, 0.5571], ["Ga", 0.8339, 0.4992, 0.5573], ["Ga", 0.0009, 0.8332, 0.5573], ["Ga", 0.9998, 0.334, 0.558], ["N", 0.0, 0.5, 0.5436], ["N", 0.1667, 0.8333, 0.5436], ["N", 0.0, 0.0, 0.5436], ["N", 0.1667, 0.3333, 0.5436], ["N", 0.3333, 0.6667, 0.5436], ["N", 0.3333, 0.1667, 0.5436], ["N", 0.5, 0.5, 0.5436], ["N", 0.6667, 0.8333, 0.5436], ["N", 0.5, 0.0, 0.5436], ["N", 0.6667, 0.3333, 0.5436], ["N", 0.8333, 0.6667, 0.5436], ["N", 0.8333, 0.1667, 0.5436], ["Ga", 0.0, 0.5, 0.5007], ["Ga", 0.1667, 0.8333, 0.5007], ["Ga", 0.0, 0.0, 0.5007], ["Ga", 0.1667, 0.3333, 0.5007], ["Ga", 0.3333, 0.6667, 0.5007], ["Ga", 0.3333, 0.1667, 0.5007], ["Ga", 0.5, 0.5, 0.5007], ["Ga", 0.6667, 0.8333, 0.5007], ["Ga", 0.5, 0.0, 0.5007], ["Ga", 0.6667, 0.3333, 0.5007], ["Ga", 0.8333, 0.6667, 0.5007], ["Ga", 0.8333, 0.1667, 0.5007], ["N", 0.1667, 0.6667, 0.4867], ["N", 0.3333, 1.0, 0.4867], ["N", 0.1667, 0.1667, 0.4867], ["N", 0.3333, 0.5, 0.4867], ["N", 0.5, 0.8333, 0.4867], ["N", 0.5, 0.3333, 0.4867], ["N", 0.6667, 0.6667, 0.4867], ["N", 0.8333, 1.0, 0.4867], ["N", 0.6667, 0.1667, 0.4867], ["N", 0.8333, 0.5, 0.4867], ["N", 0.0, 0.8333, 0.4867], ["N", 1.0, 0.3333, 0.4867], ["Ga", 0.1667, 0.6667, 0.4438], ["Ga", 0.3333, 1.0, 0.4438], ["Ga", 0.1667, 0.1667, 0.4438], ["Ga", 0.3333, 0.5, 0.4438], ["Ga", 0.5, 0.8333, 0.4438], ["Ga", 0.5, 0.3333, 0.4438], ["Ga", 0.6667, 0.6667, 0.4438], ["Ga", 0.8333, 1.0, 0.4438], ["Ga", 0.6667, 0.1667, 0.4438], ["Ga", 0.8333, 0.5, 0.4438], ["Ga", 0.0, 0.8333, 0.4438], ["Ga", 1.0, 0.3333, 0.4438], ["N", 0.0, 0.5, 0.4298], ["N", 0.1667, 0.8333, 0.4298], ["N", 0.0, 0.0, 0.4298], ["N", 0.1667, 0.3333, 0.4298], ["N", 0.3333, 0.6667, 0.4298], ["N", 0.3333, 0.1667, 0.4298], ["N", 0.5, 0.5, 0.4298], ["N", 0.6667, 0.8333, 0.4298], ["N", 0.5, 0.0, 0.4298], ["N", 0.6667, 0.3333, 0.4298], ["N", 0.8333, 0.6667, 0.4298], ["N", 0.8333, 0.1667, 0.4298], ["Ga", 0.0, 0.5, 0.3869], ["Ga", 0.1667, 0.8333, 0.3869], ["Ga", 0.0, 0.0, 0.3869], ["Ga", 0.1667, 0.3333, 0.3869], ["Ga", 0.3333, 0.6667, 0.3869], ["Ga", 0.3333, 0.1667, 0.3869], ["Ga", 0.5, 0.5, 0.3869], ["Ga", 0.6667, 0.8333, 0.3869], ["Ga", 0.5, 0.0, 0.3869], ["Ga", 0.6667, 0.3333, 0.3869], ["Ga", 0.8333, 0.6667, 0.3869], ["Ga", 0.8333, 0.1667, 0.3869], ["N", 0.1667, 0.6667, 0.3729], ["N", 0.3333, 1.0, 0.3729], ["N", 0.1667, 0.1667, 0.3729], ["N", 0.3333, 0.5, 0.3729], ["N", 0.5, 0.8333, 0.3729], ["N", 0.5, 0.3333, 0.3729], ["N", 0.6667, 0.6667, 0.3729], ["N", 0.8333, 1.0, 0.3729], ["N", 0.6667, 0.1667, 0.3729], ["N", 0.8333, 0.5, 0.3729], ["N", 0.0, 0.8333, 0.3729], ["N", 1.0, 0.3333, 0.3729], ["H", 0.3333, 1.0, 0.3506], ["H", 0.1667, 0.1667, 0.3506], ["H", 0.3333, 0.5, 0.3506], ["H", 0.5, 0.8333, 0.3506], ["H", 0.6667, 0.6667, 0.3506], ["H", 0.6667, 0.1667, 0.3506], ["H", 0.8333, 0.5, 0.3506], ["H", 0.0, 0.8333, 0.3506], ["H", 1.0, 0.3333, 0.3506], ["Ga", 0.0006, 0.5012, 0.9993], ["Ga", 0.1682, 0.8344, 0.0011], ["Ga", 0.0019, 0.0017, 0.0002], ["Ga", 0.1691, 0.3347, 0.0002], ["Ga", 0.3354, 0.6697, 0.0001], ["Ga", 0.3351, 0.1673, 0.0002], ["Ga", 0.5038, 0.5051, 0.9994], ["Ga", 0.6667, 0.8354, 0.9997], ["Ga", 0.5007, 0.0027, 0.0012], ["Ga", 0.6712, 0.3355, 0.9995], ["Ga", 0.8339, 0.6676, 0.0004], ["Ga", 0.8348, 0.1692, 0.9997], ["N", 0.1674, 0.6662, 0.0137], ["N", 0.3336, 0.0026, 0.0151], ["N", 0.1694, 0.1689, 0.0142], ["N", 0.3359, 0.5019, 0.0136], ["N", 0.5, 0.8355, 0.0143], ["N", 0.5036, 0.3366, 0.0128], ["N", 0.6671, 0.6692, 0.0143], ["N", 0.8347, 0.0022, 0.0133], ["N", 0.6708, 0.1707, 0.0143], ["N", 0.8355, 0.5004, 0.0141], ["N", 0.9996, 0.8346, 0.0142], ["N", 0.0032, 0.3355, 0.0138], ["Ga", 0.1666, 0.6662, 0.0566], ["Ga", 0.3334, 0.0006, 0.0572], ["Ga", 0.1672, 0.167, 0.0568], ["Ga", 0.3338, 0.5002, 0.0565], ["Ga", 0.4999, 0.8336, 0.0568], ["Ga", 0.5008, 0.3339, 0.0562], ["Ga", 0.6666, 0.667, 0.0567], ["Ga", 0.8334, 0.0003, 0.0564], ["Ga", 0.6676, 0.1676, 0.0568], ["Ga", 0.8337, 0.4998, 0.0567], ["Ga", 0.9997, 0.8335, 0.0568], ["Ga", 0.0005, 0.3337, 0.0565], ["N", 0.0, 0.5, 0.0709], ["N", 0.1667, 0.8333, 0.0709], ["N", 0.0, 0.0, 0.0709], ["N", 0.1667, 0.3333, 0.0709], ["N", 0.3333, 0.6667, 0.0709], ["N", 0.3333, 0.1667, 0.0709], ["N", 0.5, 0.5, 0.0709], ["N", 0.6667, 0.8333, 0.0709], ["N", 0.5, 0.0, 0.0709], ["N", 0.6667, 0.3333, 0.0709], ["N", 0.8333, 0.6667, 0.0709], ["N", 0.8333, 0.1667, 0.0709], ["Ga", 0.0, 0.5, 0.1138], ["Ga", 0.1667, 0.8333, 0.1138], ["Ga", 0.0, 0.0, 0.1138], ["Ga", 0.1667, 0.3333, 0.1138], ["Ga", 0.3333, 0.6667, 0.1138], ["Ga", 0.3333, 0.1667, 0.1138], ["Ga", 0.5, 0.5, 0.1138], ["Ga", 0.6667, 0.8333, 0.1138], ["Ga", 0.5, 0.0, 0.1138], ["Ga", 0.6667, 0.3333, 0.1138], ["Ga", 0.8333, 0.6667, 0.1138], ["Ga", 0.8333, 0.1667, 0.1138], ["N", 0.1667, 0.6667, 0.1278], ["N", 0.3333, 1.0, 0.1278], ["N", 0.1667, 0.1667, 0.1278], ["N", 0.3333, 0.5, 0.1278], ["N", 0.5, 0.8333, 0.1278], ["N", 0.5, 0.3333, 0.1278], ["N", 0.6667, 0.6667, 0.1278], ["N", 0.8333, 1.0, 0.1278], ["N", 0.6667, 0.1667, 0.1278], ["N", 0.8333, 0.5, 0.1278], ["N", 0.0, 0.8333, 0.1278], ["N", 1.0, 0.3333, 0.1278], ["Ga", 0.1667, 0.6667, 0.1706], ["Ga", 0.3333, 1.0, 0.1706], ["Ga", 0.1667, 0.1667, 0.1706], ["Ga", 0.3333, 0.5, 0.1706], ["Ga", 0.5, 0.8333, 0.1706], ["Ga", 0.5, 0.3333, 0.1706], ["Ga", 0.6667, 0.6667, 0.1706], ["Ga", 0.8333, 1.0, 0.1706], ["Ga", 0.6667, 0.1667, 0.1706], ["Ga", 0.8333, 0.5, 0.1706], ["Ga", 0.0, 0.8333, 0.1706], ["Ga", 1.0, 0.3333, 0.1706], ["N", 0.0, 0.5, 0.1847], ["N", 0.1667, 0.8333, 0.1847], ["N", 0.0, 0.0, 0.1847], ["N", 0.1667, 0.3333, 0.1847], ["N", 0.3333, 0.6667, 0.1847], ["N", 0.3333, 0.1667, 0.1847], ["N", 0.5, 0.5, 0.1847], ["N", 0.6667, 0.8333, 0.1847], ["N", 0.5, 0.0, 0.1847], ["N", 0.6667, 0.3333, 0.1847], ["N", 0.8333, 0.6667, 0.1847], ["N", 0.8333, 0.1667, 0.1847], ["Ga", 0.0, 0.5, 0.2275], ["Ga", 0.1667, 0.8333, 0.2275], ["Ga", 0.0, 0.0, 0.2275], ["Ga", 0.1667, 0.3333, 0.2275], ["Ga", 0.3333, 0.6667, 0.2275], ["Ga", 0.3333, 0.1667, 0.2275], ["Ga", 0.5, 0.5, 0.2275], ["Ga", 0.6667, 0.8333, 0.2275], ["Ga", 0.5, 0.0, 0.2275], ["Ga", 0.6667, 0.3333, 0.2275], ["Ga", 0.8333, 0.6667, 0.2275], ["Ga", 0.8333, 0.1667, 0.2275], ["N", 0.1667, 0.6667, 0.2415], ["N", 0.3333, 1.0, 0.2415], ["N", 0.1667, 0.1667, 0.2415], ["N", 0.3333, 0.5, 0.2415], ["N", 0.5, 0.8333, 0.2415], ["N", 0.5, 0.3333, 0.2415], ["N", 0.6667, 0.6667, 0.2415], ["N", 0.8333, 1.0, 0.2415], ["N", 0.6667, 0.1667, 0.2415], ["N", 0.8333, 0.5, 0.2415], ["N", 0.0, 0.8333, 0.2415], ["N", 1.0, 0.3333, 0.2415], ["H", 0.3333, 1.0, 0.2639], ["H", 0.1667, 0.1667, 0.2639], ["H", 0.3333, 0.5, 0.2639], ["H", 0.5, 0.8333, 0.2639], ["H", 0.6667, 0.6667, 0.2639], ["H", 0.6667, 0.1667, 0.2639], ["H", 0.8333, 0.5, 0.2639], ["H", 0.0, 0.8333, 0.2639], ["H", 1.0, 0.3333, 0.2639], ["O", 0.5073, 0.6477, 0.7624], ["Hf", 0.6429, 0.9965, 0.8818], ["O", 0.1582, 0.2894, 0.8604], ["In", 0.8572, 0.5985, 0.7914], ["O", 0.334, 0.0139, 0.9116], ["O", 0.0479, 0.7582, 0.7666], ["O", 0.1846, 0.0815, 0.7585], ["O", 0.7521, 0.6449, 0.7588], ["O", 0.5013, 0.5062, 0.9575], ["O", 0.862, 0.2519, 0.7109], ["Hf", 0.5075, 0.8418, 0.6776], ["O", 0.5035, 0.0351, 0.9628], ["O", 0.1802, 0.6371, 0.889], ["O", 0.762, 0.1415, 0.8505], ["O", 0.158, 0.099, 0.8185], ["O", 0.9715, 0.4784, 0.658], ["In", 0.1629, 0.7688, 0.6962], ["O", 0.4767, 0.4787, 0.6542], ["O", 0.1814, 0.3597, 0.6532], ["O", 0.6761, 0.5676, 0.6965], ["O", 0.9738, 0.4126, 0.8507], ["Hf", 0.4479, 0.7973, 0.7466], ["In", 0.3068, 0.8535, 0.8832], ["O", 0.0124, 0.348, 0.9101], ["Hf", 0.3392, 0.3456, 0.9318], ["O", 0.5541, 0.5181, 0.8101], ["In", 0.8958, 0.5459, 0.863], ["Hf", 0.8387, 0.2932, 0.8177], ["Hf", 0.5036, 0.1562, 0.9336], ["Hf", 0.8406, 0.3314, 0.9308], ["O", 0.024, 0.677, 0.8262], ["O", 0.2251, 0.6198, 0.7556], ["Hf", 0.3959, 0.5795, 0.8037], ["O", 0.9555, 0.464, 0.7811], ["Hf", 0.7217, 0.7994, 0.7799], ["O", 0.0044, 0.2437, 0.7528], ["Hf", 0.1986, 0.4897, 0.863], ["O", 0.7618, 0.4392, 0.8238], ["O", 0.4799, 0.683, 0.7065], ["O", 0.0245, 0.021, 0.9597], ["O", 0.6613, 0.6732, 0.9114], ["O", 0.4781, 0.9487, 0.8546], ["In", 0.1474, 0.0431, 0.6757], ["In", 0.9478, 0.14, 0.8556], ["O", 0.1954, 0.942, 0.8621], ["O", 0.1783, 0.3344, 0.9589], ["O", 0.8393, 0.8839, 0.7163], ["O", 0.9928, 0.4885, 0.9585], ["Hf", 0.6743, 0.1782, 0.6845], ["O", 0.0226, 0.1352, 0.6973], ["O", 0.3279, 0.5034, 0.9102], ["O", 0.1767, 0.8654, 0.6562], ["O", 0.2677, 0.3852, 0.7868], ["O", 0.1931, 0.9669, 0.7142], ["Hf", 0.0511, 0.4455, 0.7429], ["Hf", 0.6873, 0.523, 0.9317], ["O", 0.3374, 0.1748, 0.9587], ["Hf", 0.8604, 0.5369, 0.6863], ["O", 0.6028, 0.7724, 0.8131], ["O", 0.8351, 0.6472, 0.6518], ["O", 0.8713, 0.7944, 0.8067], ["Hf", 0.2361, 0.1471, 0.863], ["Hf", 0.3453, 0.5077, 0.6833], ["O", 0.247, 0.8929, 0.8077], ["O", 0.628, 0.1836, 0.8043], ["O", 0.6591, 0.8134, 0.6554], ["Hf", 0.8491, 0.8456, 0.8917], ["O", 0.4208, 0.2419, 0.8477], ["Hf", 0.3757, 0.1102, 0.7417], ["O", 0.3335, 0.1915, 0.6564], ["Hf", 0.1721, 0.6926, 0.7942], ["Hf", 0.7949, 0.7732, 0.6793], ["O", 0.8484, 0.1894, 0.9593], ["Hf", 0.8442, 0.0624, 0.7308], ["In", 0.9992, 0.1664, 0.9343], ["O", 0.6437, 0.825, 0.9603], ["O", 0.6627, 0.9259, 0.7567], ["In", 0.6222, 0.6553, 0.8479], ["O", 0.957, 0.7512, 0.702], ["O", 0.96, 0.2034, 0.8101], ["O", 0.7096, 0.3634, 0.7037], ["O", 0.8588, 0.0413, 0.9012], ["O", 0.4767, 0.1608, 0.7028], ["O", 0.3941, 0.7754, 0.7912], ["O", 0.2108, 0.5683, 0.8215], ["Hf", 0.1115, 0.1928, 0.7842], ["O", 0.8183, 0.4798, 0.9062], ["O", 0.6456, 0.3127, 0.6522], ["In", 0.1678, 0.535, 0.9327], ["O", 0.8135, 0.6819, 0.864], ["O", 0.0129, 0.5634, 0.7147], ["O", 0.5056, 0.3408, 0.9153], ["O", 0.1937, 0.169, 0.9089], ["O", 0.9208, 0.9823, 0.7655], ["O", 0.5296, 0.0096, 0.6546], ["In", 0.54, 0.3226, 0.8108], ["Hf", 0.0665, 0.8871, 0.8268], ["O", 0.3617, 0.8274, 0.7081], ["O", 0.4922, 0.2991, 0.7629], ["O", 0.9564, 0.9426, 0.6537], ["O", 0.3387, 0.6604, 0.9592], ["O", 0.1693, 0.8446, 0.9618], ["O", 0.6786, 0.3391, 0.9571], ["O", 0.4284, 0.9804, 0.758], ["O", 0.4, 0.564, 0.8497], ["O", 0.6669, 0.1651, 0.9097], ["O", 0.003, 0.8414, 0.9115], ["Hf", 0.0154, 0.8869, 0.7419], ["O", 0.1643, 0.4403, 0.7058], ["In", 0.4675, 0.9796, 0.8093], ["Hf", 0.156, 0.9731, 0.9362], ["Hf", 0.0107, 0.2909, 0.679], ["O", 0.4852, 0.8426, 0.9072], ["O", 0.9869, 0.9749, 0.8589], ["O", 0.3522, 0.6676, 0.6552], ["In", 0.553, 0.5, 0.7426], ["Hf", 0.5216, 0.3484, 0.681], ["O", 0.6875, 0.851, 0.8683], ["Hf", 0.5082, 0.7069, 0.9323], ["O", 0.8277, 0.1845, 0.6545], ["O", 0.8083, 0.6402, 0.9616], ["O", 0.6569, 0.0004, 0.7035], ["O", 0.4, 0.3866, 0.7095]]}, "definitions": "The barrier for holes is the channel's valence edge less the insulator's, and that for electrons is the insulator's conduction edge less the channel's. By our own rule, the glass's valence edge passes over one filled level for every 20 anions, which in oxides usually puts it 0.2 to 0.7 eV under the highest, and with nitrogen can put it further. Its conduction edge passes over up to as many empty levels that are spread over fewer than ten atoms.", "run_times": ["r²SCAN and HSE06 on the channel's crystal (4 atoms): 11 s on 16 vCPUs (Intel Xeon).", "melt, quench and vibrations of the glass with PET-MAD, 6 runs (114 atoms): 968 to 2,428 s each on 4 vCPUs (AMD EPYC, Intel Xeon).", "r²SCAN relaxation of the glass in the DFT code, 6 runs (114 atoms): 215 to 693 s each on 16 vCPUs (AMD EPYC, Intel Xeon).", "levels of the glass in the DFT code, once with HSE06 and twice with dielectric-dependent PBE0, 6 runs (114 atoms): 600 to 2,078 s each on 16 vCPUs (AMD EPYC, Intel Xeon).", "melt and quench of the insulator on the channel with PET-MAD, 10 runs (291 atoms): 812 to 2,088 s each on 16 vCPUs (AMD EPYC, Intel Xeon).", "r²SCAN relaxation of the stack in the DFT code, 10 runs (381 atoms): 445 to 1,617 s each on 16 vCPUs (AMD EPYC, Intel Xeon)."]}